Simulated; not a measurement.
{"defect": "a vacancy of N", "place": "6.3 Å into the amorphous Si₃N₄ from interface 2, Si₃N₄ under SiO₂", "stack": "SiO₂ on Si₃N₄ (model 2)", "series": ["the N vacancy in a stack of SiO₂ on Si₃N₄ (model 2), by its depth at interface 2, Si₃N₄ under SiO₂"], "model": "The clean cell has 264 atoms and is 11.3 × 11.3 Å in the plane. It repeats 14 Å of amorphous Si₃N₄ and 12 Å of amorphous SiO₂, with no vacuum. The two glasses are one small, fully bonded network, of about 2.8 g/cm³ in the nitride and 2.3 in the oxide. 11% of the nitride's atoms are H, which its band edges and permittivity leave out. The cell is one of 48 networks that were annealed by switching bonds under a model of springs, with 17 H atoms on chosen sorts of site. The learned potential PET-MAD relaxed the lowest, and r²SCAN chose among eight for a low energy, a clean gap and a usual density. The cell was aged until 47 anneals and pushes with PET-MAD proposed nothing that r²SCAN put 0.01 eV lower. r²SCAN then relaxed its atoms and its period. A real interface has many local structures, and this is only one.", "method": "Plane-wave PAW DFT in our DFT code, with waves that fade out about a cutoff of 510 eV and end at 561, the one k-point (¼, ¼, ¼) and 0.01 eV of Gaussian smearing. The meta-GGA r²SCAN and the screened hybrid HSE06 each relaxed all the atoms, at a fixed lattice. The learned potential PET-MAD, which knows no charge, relaxed 70 starts near this site and proposed 19 forms. Rough neutral single points, and then the relaxed states' orbitals, suggested which charges could be stable with the Fermi level between about -0.2 and 4.7 eV on HSE06's scale below. No charge past ±4 was tried, nor past ±2 in a cell that differs from the clean one only by an O atom or an added H. r²SCAN relaxed the likeliest forms, and some that were built by rule, with the charge +3, +2, +1, 0, −1, −2 or −3. In each charge that it held, it also relaxed any new form among the lowest two that another learned potential found from those forms and 32 or more distortions. That search had two rounds, whose starts and forms are counted together, repeats included. The second had more and other distortions, and handed up to twice as many forms to r²SCAN. HSE06 relaxed the lowest of them and further starts, with the charge +3, +2, +1, 0, −1, −2 or −3. Each charge's lowest state was then solved again, in every functional, with a free spin and a search for lower electronic states. A charge counts only if it stays at the defect. Its periodic images are removed by this study's own solution of Komsa and Pasquarello's model, with a Gaussian charge and a fitted dipole between layers of calculated permittivity, lined up at the far atoms. As a check, HSE06 relaxed each state again in a cell of twice the area, without that search. A layer's band edges are calculated apart, in the same functional on a k-mesh, and lined up by the potential at its inner atoms. They are the bulk material's, and lack a thin layer's confinement, though a monolayer's are those of the lone sheet. A crystal's have r²SCAN's shift from spin–orbit coupling, which nothing else has, and a glass's lie in the tails of its bands. No energy has vibrations or temperature.", "known_errors": "Against 10 measured levels of dangling bonds at Si and SiC under SiO₂, HSE06 was 0.58 eV off on average (28% of the gap). That failed our check, as it did no better between like cases than predicting no change. On Si its +1/0 levels were on average 0.31 eV too low (28%), and its 0/−1 levels 0.13 eV too high (12%). On SiC those of a C adatom over a second-layer C, which may not be the measured centre, were 2.01 eV too high (62%). Against 46 measured levels of main-group defects in bulk crystals, placed in the middle of such stacks' channels, HSE06 gave a value for 43, and was 0.13 eV off on average (7% of the gap). That missed our marks, but beat predicting no change between like cases. Against 24 measured levels of transition metals placed likewise, HSE06 was 0.18 eV off on average (13% of the gap). That passed our check. Against 9 measured levels in insulators, which are less surely assigned, HSE06 gave a value for 7, and was 0.54 eV off on average (8% of the insulator's calculated gap), mostly too low. That missed our marks, but beat predicting no change between like cases. Against 36 measured valence offsets at insulators, HSE06 was 0.73 eV off on average (36% of their size), mostly too low. That missed our marks, but beat predicting no change between like cases. HSE06's isotropic hyperfine couplings were a median of 22% from 9 measured ones. That missed our marks, but beat predicting no change between like cases. This stack's HSE06 barrier for holes from amorphous Si₃N₄ into amorphous SiO₂, as a mean over its interfaces, is 0.03 eV (1%) over one laboratory's measurement. At the nitride's K centre (a dangling bond on Si with three N behind it), HSE06 had the neutral's spin on that Si, as measured, at 6 of 6 sites, and the measured negative U at 2 of 6 sites (with no value at 1). The mean of its two levels was 1.22 eV too low (27% of the gap). This is no independent check. A 4×4 k-mesh moved r²SCAN's formation energies of seven defects by up to 0.03 eV (about 1%) in a stack on Si that is 12 Å wide, and a Si vacancy's by 0.18 eV (about 5%) in one of 11 Å. The search for forms had one round unless the method says two, and it can miss a lower one, above all in a glass. After one round, a harder search put some charge over 0.1 eV lower in r²SCAN in 18 of 70 random defects, by 0.55 eV on average (19% of those formation energies) and up to 1.3. After two, a third round did so in 8 of 50 others, by 0.47 eV on average (23% of those formation energies) and up to 1.0. A state with fewer than two unpaired electrons had our DFT code's light search for lower electronic states, and its standard one lowered none of 180 such states. In 139 defects, VASP's r²SCAN levels on the same structures differed by 0.02 eV on average (0.8% of the first layer's HSE06 gap).", "notes": ["In charge +1 the atoms ended in different forms in HSE06 and r²SCAN, so part of their difference is one of structure.", "In HSE06's charge +3 the defect's rebonding has left Si131 short of a bond, about 4 Å away and 3.8 Å into the amorphous Si₃N₄ from interface 2, Si₃N₄ under SiO₂. A carrier on such an atom counts as staying at the defect, but the place given and the model of the images don't follow it there. ", "In HSE06's charge −2 and −3 one of the stack's own H atoms has left its bond (N88–H89), which makes another defect. Its energy and levels include that reaction.", "A cell of twice the area moves HSE06's energy of charge −2 by +0.23 eV and −3 by +0.29 eV, so the values aren't converged to better than that.", "A level within about 1 eV of an edge of amorphous Si₃N₄ may be that of a carrier which the glass traps by itself, beside the defect."], "conventions": "Edges, levels and orbitals count from each functional's own valence edge of amorphous Si₃N₄, where that layer comes nearest to the defect. A formation energy has the Fermi level there, and exchanges atoms with N₂ molecules. Atoms keep their numbers in the clean stack. The near atoms' places count from the defect's centre, with z across the layers. Each is at its periodic image nearest that, so a bond may cross the cell's edge. An IAO charge is an atom's charge in our DFT code's intrinsic atomic orbitals. A distortion includes any shift of whole layers against each other, which so small a cell can exaggerate.", "the_site_in_the_clean_stack_in_HSE06": {"atoms": [{"atom": "N14", "bonds_angstrom": ["Si 1.738", "Si 1.748", "Si 1.760"], "bond_angles_degrees": [84.5, 126.3, 136.7], "iao_charge": -1.16}], "distances_between_its_neighbours_angstrom": [2.36, 3.11, 3.25]}, "band_edges_eV": {"HSE06": {"amorphous Si₃N₄": {"valence": 0.0, "conduction": 4.44}, "amorphous SiO₂": {"valence": -2.61, "conduction": 4.86}}, "HISS": {"amorphous Si₃N₄": {"valence": 0.0, "conduction": 5.27}, "amorphous SiO₂": {"valence": -2.85, "conduction": 5.7}}, "TASK": {"amorphous Si₃N₄": {"valence": 0.0, "conduction": 4.51}, "amorphous SiO₂": {"valence": -2.58, "conduction": 5.92}}, "r²SCAN": {"amorphous Si₃N₄": {"valence": 0.0, "conduction": 3.55}, "amorphous SiO₂": {"valence": -2.36, "conduction": 4.0}}}, "lowest held charges as the Fermi level rises through the gap of amorphous Si₃N₄": {"HSE06": ["+3", "+2", "+1", "0", "−1", "−3"], "HISS": ["+3", "+2", "+1", "0", "−1", "−3"], "TASK": ["+3", "+2", "0", "−1", "−2", "−3"], "r²SCAN": ["+3", "+2", "0", "−1", "−2", "−3"]}, "charge_transition_levels": [{"charges": "+3/+2", "eV": {"HSE06": 0.69, "HISS": 1.13, "TASK": 0.16, "r²SCAN": 0.04}, "against amorphous Si₃N₄": {"in the gap": ["HSE06", "HISS", "TASK", "r²SCAN"]}, "in_HSE06": {"both_charges_can_be_the_lowest": true, "mass_weighted_distortion_angstrom_root_u": 4.2, "note": "The two charges differ in their bonds, so the distortion and any relaxation energy include that rebonding, which may have a barrier.", "from the edges of amorphous Si₃N₄, eV": {"over_valence": 0.69, "under_conduction": 3.75}, "from the edges of amorphous SiO₂, eV": {"over_valence": 3.3, "under_conduction": 4.17}, "at the fixed atoms of charge +3": {"vertical_level_eV": 2.89, "relaxation_energy_eV": 2.2}, "at the fixed atoms of charge +2": {"vertical_level_eV": -0.88, "relaxation_energy_eV": 1.57}, "eV in a cell of twice the area": 0.66}}, {"charges": "+2/+1", "eV": {"HSE06": 1.12, "HISS": 1.47, "TASK": 1.26, "r²SCAN": 0.83}, "against amorphous Si₃N₄": {"in the gap": ["HSE06", "HISS", "TASK", "r²SCAN"]}, "in_HSE06": {"both_charges_can_be_the_lowest": true, "mass_weighted_distortion_angstrom_root_u": 13.8, "note": "The two charges differ in their bonds, so the distortion and any relaxation energy include that rebonding, which may have a barrier.", "from the edges of amorphous Si₃N₄, eV": {"over_valence": 1.12, "under_conduction": 3.33}, "from the edges of amorphous SiO₂, eV": {"over_valence": 3.73, "under_conduction": 3.75}, "at the fixed atoms of charge +2": {"vertical_level_eV": 3.11, "relaxation_energy_eV": 1.99}, "at the fixed atoms of charge +1": {"vertical_level_eV": -1.0, "relaxation_energy_eV": 2.12}, "eV in a cell of twice the area": 1.12}}, {"charges": "+2/0", "eV": {"HSE06": 1.32, "HISS": 1.72, "TASK": 0.99, "r²SCAN": 0.79}, "against amorphous Si₃N₄": {"in the gap": ["HSE06", "HISS", "TASK", "r²SCAN"]}}, {"charges": "+1/0", "eV": {"HSE06": 1.52, "HISS": 1.96, "TASK": 0.72, "r²SCAN": 0.74}, "against amorphous Si₃N₄": {"in the gap": ["HSE06", "HISS", "TASK", "r²SCAN"]}, "in_HSE06": {"both_charges_can_be_the_lowest": true, "mass_weighted_distortion_angstrom_root_u": 6.7, "note": "The two charges differ in their bonds, so the distortion and any relaxation energy include that rebonding, which may have a barrier.", "from the edges of amorphous Si₃N₄, eV": {"over_valence": 1.52, "under_conduction": 2.93}, "from the edges of amorphous SiO₂, eV": {"over_valence": 4.13, "under_conduction": 3.35}, "at the fixed atoms of charge +1": {"vertical_level_eV": 4.17, "relaxation_energy_eV": 2.66}, "at the fixed atoms of charge 0": {"vertical_level_eV": -0.02, "relaxation_energy_eV": 1.54}, "eV in a cell of twice the area": 1.54}}, {"charges": "0/−1", "eV": {"HSE06": 2.61, "HISS": 3.25, "TASK": 2.41, "r²SCAN": 2.03}, "against amorphous Si₃N₄": {"in the gap": ["HSE06", "HISS", "TASK", "r²SCAN"]}, "in_HSE06": {"both_charges_can_be_the_lowest": true, "mass_weighted_distortion_angstrom_root_u": 2.1, "from the edges of amorphous Si₃N₄, eV": {"over_valence": 2.61, "under_conduction": 1.83}, "from the edges of amorphous SiO₂, eV": {"over_valence": 5.22, "under_conduction": 2.25}, "at the fixed atoms of charge 0": {"vertical_level_eV": 3.88, "relaxation_energy_eV": 1.27}, "at the fixed atoms of charge −1": {"vertical_level_eV": 1.32, "relaxation_energy_eV": 1.29}, "eV in a cell of twice the area": 2.62}}, {"charges": "−1/−2", "eV": {"HSE06": 4.23, "HISS": 4.75, "TASK": 3.47, "r²SCAN": 3.34}, "against amorphous Si₃N₄": {"in the gap": ["HSE06", "HISS", "TASK", "r²SCAN"]}, "in_HSE06": {"both_charges_can_be_the_lowest": false, "mass_weighted_distortion_angstrom_root_u": 8.6, "note": "The two charges differ in their bonds, so the distortion and any relaxation energy include that rebonding, which may have a barrier.", "from the edges of amorphous Si₃N₄, eV": {"over_valence": 4.23, "under_conduction": 0.22}, "from the edges of amorphous SiO₂, eV": {"over_valence": 6.83, "under_conduction": 0.64}, "at the fixed atoms of charge −2": {"vertical_level_eV": 1.62, "relaxation_energy_eV": 2.61}, "eV in a cell of twice the area": 4.45}}, {"charges": "−1/−3", "eV": {"HSE06": 4.09, "HISS": 4.69, "TASK": 3.64, "r²SCAN": 3.38}, "against amorphous Si₃N₄": {"in the gap": ["HSE06", "HISS", "TASK", "r²SCAN"]}, "in_HSE06": {"both_charges_can_be_the_lowest": true, "mass_weighted_distortion_angstrom_root_u": 7.9, "note": "The two charges differ in their bonds, so the distortion and any relaxation energy include that rebonding, which may have a barrier.", "from the edges of amorphous Si₃N₄, eV": {"over_valence": 4.09, "under_conduction": 0.35}, "from the edges of amorphous SiO₂, eV": {"over_valence": 6.7, "under_conduction": 0.77}, "eV in a cell of twice the area": 4.24}}, {"charges": "−2/−3", "eV": {"HSE06": 3.96, "HISS": 4.63, "TASK": 3.81, "r²SCAN": 3.42}, "against amorphous Si₃N₄": {"in the gap": ["HSE06", "HISS", "TASK", "r²SCAN"]}, "in_HSE06": {"both_charges_can_be_the_lowest": false, "mass_weighted_distortion_angstrom_root_u": 2.1, "from the edges of amorphous Si₃N₄, eV": {"over_valence": 3.96, "under_conduction": 0.48}, "from the edges of amorphous SiO₂, eV": {"over_valence": 6.57, "under_conduction": 0.9}, "at the fixed atoms of charge −2": {"vertical_level_eV": 4.9}, "at the fixed atoms of charge −3": {"vertical_level_eV": 2.77, "relaxation_energy_eV": 1.19}, "eV in a cell of twice the area": 4.02}}], "U = E(q+1) + E(q−1) − 2E(q), in eV, by q": {"+2": {"HSE06": 0.43, "HISS": 0.35, "TASK": 1.1, "r²SCAN": 0.79}, "+1": {"HSE06": 0.4, "HISS": 0.49, "TASK": -0.54, "r²SCAN": -0.09}, "0": {"HSE06": 1.09, "HISS": 1.28, "TASK": 1.69, "r²SCAN": 1.29}, "−1": {"HSE06": 1.62, "HISS": 1.51, "TASK": 1.06, "r²SCAN": 1.31}, "−2": {"HSE06": -0.26, "HISS": -0.13, "TASK": 0.34, "r²SCAN": 0.07}}, "charge_states": [{"charge": "+3", "formation_energy_eV": {"HSE06": -0.28, "HISS": -1.2, "r²SCAN": 1.42}, "in_HSE06": {"net_spin_moment_mu_B": 0, "atoms": [{"atom": "Si103", "bonds_angstrom": {"N36": 1.697, "N19": 1.739, "N54": 1.811, "N21": 1.825}, "bond_angles_degrees": [98.7, 101.4, 106.4, 109.6, 109.8, 129.9], "iao_charge": 1.46, "iao_charge_in_the_clean_stack": 1.48}, {"atom": "Si115", "bonds_angstrom": {"N29": 1.694, "N26": 1.701, "N23": 1.734, "N88": 2.054}, "bond_angles_degrees": [98.8, 101.5, 102.5, 102.9, 122.2, 131.6], "iao_charge": 1.49, "iao_charge_in_the_clean_stack": 1.49}, {"atom": "Si178", "bonds_angstrom": {"N59": 1.661, "N16": 1.665, "N26": 1.683}, "bond_angles_degrees": [96.1, 126.6, 135.8], "iao_charge": 1.52, "iao_charge_in_the_clean_stack": 1.46}, {"atom": "N21", "bonds_angstrom": {"Si177": 1.735, "Si103": 1.825, "Si167": 1.853}, "bond_angles_degrees": [104.0, 126.6, 129.4], "iao_charge": -1.07, "iao_charge_in_the_clean_stack": -1.13}, {"atom": "Si131", "bonds_angstrom": {"N42": 1.666, "N19": 1.678, "N9": 1.697}, "bond_angles_degrees": [118.1, 120.7, 121.2], "iao_charge": 1.53, "iao_charge_in_the_clean_stack": 1.5}], "distances_across_the_defect_angstrom": {"Si115–Si178": 2.98, "Si103–Si178": 4.13, "Si103–Si115": 4.35}, "new_bonds_angstrom": {"N21–Si103": 1.82, "N88–Si115": 2.05}, "broken_bonds_angstrom": {"N21–Si131": 2.66}, "largest_move_of_a_host_atom_angstrom": {"within 5 Å": 1.21, "beyond": 0.5}, "localised_orbitals": [{"eV": 2.42, "spin": "both", "filling": 0.0, "share_on_the_near_atoms": 0.8, "largest_shares": {"Si178": 0.46, "N16": 0.1, "N59": 0.09, "N26": 0.08}}, {"eV": 2.92, "spin": "both", "filling": 0.0, "share_on_the_near_atoms": 0.49, "largest_shares": {"Si115": 0.28, "N88": 0.12, "N23": 0.08, "Si136": 0.06}}, {"eV": 3.05, "spin": "both", "filling": 0.0, "share_on_the_near_atoms": 0.34, "largest_shares": {"Si131": 0.28, "Si178": 0.07, "N42": 0.07, "N21": 0.05}}], "included_correction_for_periodic_images_eV": 0.97, "near_atoms_angstrom": {"N21": [1.14, -1.06, -0.77], "Si103": [-0.41, -0.78, -1.69], "Si178": [-0.24, 1.5, 1.76], "N54": [-2.04, -0.26, -1.09], "Si112": [-2.35, -0.14, 0.64], "N16": [-1.76, 1.49, 1.07], "N23": [-1.5, -1.26, 1.68], "Si167": [2.6, 0.06, -0.55], "N26": [0.43, 0.28, 2.71], "N15": [-0.37, 2.58, -1.11], "N28": [2.09, 1.65, -0.98], "N36": [0.16, 0.35, -2.82], "Si180": [0.76, 1.82, -2.14], "Si177": [1.55, -2.46, 0.16], "Si115": [-0.04, -1.35, 2.61], "N59": [1.16, 2.35, 1.53], "N48": [2.81, 0.07, 1.22], "N29": [0.84, -2.5, 1.73], "Si102": [2.03, 1.05, 2.39], "N19": [-0.64, -2.32, -2.46], "Si131": [0.84, -3.12, -2.43], "N9": [1.34, -3.83, -0.97], "N88": [0.33, -2.05, 4.5], "N42": [1.79, -3.19, -3.8]}}, "change of HSE06's formation energy in a cell of twice the area, eV": 0.0, "higher_forms_without_the_electronic_search": {"r²SCAN": [{"eV_higher": 0.8, "net_spin_moment_mu_B": 0, "new_bonds_angstrom": {"N21–Si103": 1.88, "N21–Si115": 2.04}, "broken_bonds_angstrom": {"N21–Si131": 3.18}}]}}, {"charge": "+2", "formation_energy_eV": {"HSE06": 0.41, "HISS": -0.07, "r²SCAN": 1.46}, "in_HSE06": {"net_spin_moment_mu_B": 1, "atoms": [{"atom": "Si103", "bonds_angstrom": {"N36": 1.695, "N19": 1.716, "N54": 1.777, "N21": 1.922}, "bond_angles_degrees": [91.9, 95.1, 109.7, 110.3, 111.7, 135.6], "iao_charge": 1.47, "iao_charge_in_the_clean_stack": 1.48}, {"atom": "Si115", "bonds_angstrom": {"N26": 1.661, "N29": 1.699, "N23": 1.71, "N88": 2.237}, "bond_angles_degrees": [94.4, 100.1, 101.9, 106.9, 126.8, 129.4], "iao_charge": 1.48, "iao_charge_in_the_clean_stack": 1.49}, {"atom": "Si178", "bonds_angstrom": {"N59": 1.753, "N16": 1.762, "N26": 1.787}, "bond_angles_degrees": [88.8, 113.9, 120.2], "iao_charge": 1.12, "iao_charge_in_the_clean_stack": 1.46}], "distances_across_the_defect_angstrom": {"Si115–Si178": 3.11, "Si103–Si115": 4.32, "Si103–Si178": 4.67}, "new_bonds_angstrom": {"N21–Si103": 1.92, "N88–Si115": 2.24}, "largest_move_of_a_host_atom_angstrom": {"within 5 Å": 1.22, "beyond": 0.51}, "hirshfeld_spins": {"Si178": 0.62}, "hyperfine_couplings_MHz": [{"atom": "Si178", "isotope": "Si-29", "isotropic": -1107.4, "principal_values": [-1222.9, -1050.6, -1048.7]}, {"atom": "N16", "isotope": "N-14", "isotropic": 44.0, "principal_values": [39.7, 40.1, 52.3]}, {"atom": "N59", "isotope": "N-14", "isotropic": 33.6, "principal_values": [30.0, 30.3, 40.4]}, {"atom": "N26", "isotope": "N-14", "isotropic": 28.7, "principal_values": [26.0, 26.4, 33.7]}], "localised_orbitals": [{"eV": -0.28, "spin": "up", "filling": 1.0, "share_on_the_near_atoms": 0.84, "largest_shares": {"Si178": 0.5, "N16": 0.1, "N59": 0.1}}, {"eV": 2.67, "spin": "down", "filling": 0.0, "share_on_the_near_atoms": 0.79, "largest_shares": {"Si178": 0.51, "N16": 0.08}}, {"eV": 3.24, "spin": "up", "filling": 0.0, "share_on_the_near_atoms": 0.53, "largest_shares": {"Si115": 0.34, "N88": 0.12, "N23": 0.09}}, {"eV": 3.25, "spin": "down", "filling": 0.0, "share_on_the_near_atoms": 0.54, "largest_shares": {"Si115": 0.34, "N88": 0.12, "N23": 0.09}}], "included_correction_for_periodic_images_eV": 0.43, "near_atoms_angstrom": {"Si103": [-0.49, -0.75, -1.74], "N21": [1.21, -1.22, -0.97], "N54": [-2.07, -0.24, -1.1], "Si112": [-2.34, -0.08, 0.64], "N16": [-1.76, 1.5, 1.07], "N23": [-1.52, -1.26, 1.64], "Si167": [2.6, 0.03, -0.58], "N28": [2.06, 1.61, -0.97], "N26": [0.38, 0.32, 2.76], "Si115": [-0.06, -1.27, 2.53], "N15": [-0.39, 2.59, -1.14], "Si178": [-0.43, 1.8, 2.17], "N36": [0.14, 0.37, -2.83], "Si180": [0.76, 1.83, -2.13], "N48": [2.72, 0.0, 1.19], "N59": [1.12, 2.35, 1.56], "N29": [0.84, -2.46, 1.71], "Si102": [1.93, 1.03, 2.35], "N19": [-0.64, -2.29, -2.48], "N88": [0.37, -2.1, 4.56]}}, "change of HSE06's formation energy in a cell of twice the area, eV": -0.03, "higher_forms_without_the_electronic_search": {"r²SCAN": [{"eV_higher": 0.67, "net_spin_moment_mu_B": 1, "new_bonds_angstrom": {"N21–Si103": 1.97, "N88–Si115": 2.13}}]}}, {"charge": "+1", "formation_energy_eV": {"HSE06": 1.53, "HISS": 1.4, "r²SCAN": 2.29}, "in_HSE06": {"net_spin_moment_mu_B": 0, "atoms": [{"atom": "Si103", "bonds_angstrom": {"N19": 1.766, "N36": 1.766, "N54": 1.773, "Si115": 2.491}, "bond_angles_degrees": [94.6, 97.4, 108.6, 112.2, 113.9, 130.8], "iao_charge": 1.03, "iao_charge_in_the_clean_stack": 1.48}, {"atom": "Si115", "bonds_angstrom": {"N23": 1.684, "N29": 1.687, "N26": 1.694, "Si103": 2.491}, "bond_angles_degrees": [97.0, 101.2, 111.1, 112.0, 113.8, 120.3], "iao_charge": 1.17, "iao_charge_in_the_clean_stack": 1.49}, {"atom": "Si178", "bonds_angstrom": {"N26": 1.698, "N59": 1.713, "N16": 1.771, "N15": 2.017}, "bond_angles_degrees": [85.6, 89.9, 97.3, 105.7, 140.5, 151.9], "iao_charge": 1.46, "iao_charge_in_the_clean_stack": 1.46}], "distances_across_the_defect_angstrom": {"Si103–Si115": 2.49, "Si115–Si178": 2.71, "Si103–Si178": 3.52}, "new_bonds_angstrom": {"N15–Si178": 2.02, "Si103–Si115": 2.49}, "largest_move_of_a_host_atom_angstrom": {"within 5 Å": 0.58, "beyond": 0.21}, "localised_orbitals": [{"eV": -0.66, "spin": "both", "filling": 1.0, "share_on_the_near_atoms": 0.66, "largest_shares": {"Si103": 0.14, "N23": 0.12, "N21": 0.12, "Si115": 0.12}}, {"eV": 3.75, "spin": "both", "filling": 0.0, "share_on_the_near_atoms": 0.76, "largest_shares": {"Si178": 0.21, "Si103": 0.11, "Si115": 0.09, "N26": 0.07}}, {"eV": 4.3, "spin": "both", "filling": 0.0, "share_on_the_near_atoms": 0.5, "largest_shares": {"Si178": 0.19, "N16": 0.07, "Si126": 0.06, "Si112": 0.05}}], "included_correction_for_periodic_images_eV": 0.14, "near_atoms_angstrom": {"Si115": [-0.14, -0.92, 0.97], "Si103": [-0.64, -0.64, -1.45], "N26": [0.37, 0.4, 1.9], "Si178": [-0.15, 1.78, 1.06], "N23": [-1.73, -1.09, 1.49], "N21": [1.81, -1.32, -1.22], "N54": [-2.29, -0.04, -1.19], "Si112": [-2.57, 0.08, 0.55], "N15": [-0.3, 2.5, -0.81], "N36": [0.13, 0.37, -2.68], "N29": [0.82, -2.29, 1.24], "N16": [-1.92, 1.67, 1.01], "Si180": [0.8, 1.8, -2.05], "Si167": [2.8, 0.02, -0.67], "N28": [2.17, 1.62, -0.97], "N48": [2.9, 0.03, 1.12], "Si102": [1.95, 1.07, 2.18], "N19": [-0.56, -2.16, -2.33], "N59": [1.3, 2.59, 1.49]}}, "change of HSE06's formation energy in a cell of twice the area, eV": -0.03, "higher_forms_without_the_electronic_search": {"HSE06": [{"eV_higher": 0.05, "net_spin_moment_mu_B": 0, "new_bonds_angstrom": {"Si103–Si115": 2.6}}], "r²SCAN": [{"eV_higher": 0.04, "net_spin_moment_mu_B": 0, "new_bonds_angstrom": {"N15–Si178": 2.08, "Si103–Si115": 2.51}}, {"eV_higher": 0.24, "net_spin_moment_mu_B": 0, "new_bonds_angstrom": {"N21–Si103": 1.94}}]}}, {"charge": "0", "formation_energy_eV": {"HSE06": 3.05, "HISS": 3.36, "r²SCAN": 3.04}, "in_HSE06": {"net_spin_moment_mu_B": 1, "atoms": [{"atom": "Si103", "bonds_angstrom": {"N36": 1.769, "N19": 1.78, "N54": 1.788, "Si115": 2.593}, "bond_angles_degrees": [94.4, 96.6, 108.3, 110.1, 114.0, 132.8], "iao_charge": 1.04, "iao_charge_in_the_clean_stack": 1.48}, {"atom": "Si115", "bonds_angstrom": {"N23": 1.69, "N29": 1.706, "N26": 1.724, "Si103": 2.593}, "bond_angles_degrees": [92.7, 101.1, 104.9, 110.4, 110.8, 133.9], "iao_charge": 1.14, "iao_charge_in_the_clean_stack": 1.49}, {"atom": "Si178", "bonds_angstrom": {"N26": 1.753, "N59": 1.78, "N16": 1.787}, "bond_angles_degrees": [88.3, 109.3, 125.9], "iao_charge": 1.09, "iao_charge_in_the_clean_stack": 1.46}], "distances_across_the_defect_angstrom": {"Si103–Si115": 2.59, "Si115–Si178": 2.85, "Si103–Si178": 4.25}, "new_bonds_angstrom": {"Si103–Si115": 2.59}, "largest_move_of_a_host_atom_angstrom": {"within 5 Å": 1.13, "beyond": 0.31}, "hirshfeld_spins": {"Si178": 0.61}, "hyperfine_couplings_MHz": [{"atom": "Si178", "isotope": "Si-29", "isotropic": -1033.5, "principal_values": [-1150.1, -976.3, -974.0]}, {"atom": "N16", "isotope": "N-14", "isotropic": 43.1, "principal_values": [38.9, 39.3, 51.0]}, {"atom": "N59", "isotope": "N-14", "isotropic": 41.3, "principal_values": [37.9, 38.2, 47.9]}, {"atom": "N26", "isotope": "N-14", "isotropic": 23.5, "principal_values": [20.7, 21.0, 28.8]}], "localised_orbitals": [{"eV": -0.06, "spin": "up", "filling": 1.0, "share_on_the_near_atoms": 0.71, "largest_shares": {"Si103": 0.16, "Si115": 0.14, "N23": 0.12, "N21": 0.12}}, {"eV": -0.03, "spin": "down", "filling": 1.0, "share_on_the_near_atoms": 0.73, "largest_shares": {"Si103": 0.17, "Si115": 0.14, "N21": 0.12, "N23": 0.12}}, {"eV": 0.6, "spin": "up", "filling": 1.0, "share_on_the_near_atoms": 0.76, "largest_shares": {"Si178": 0.48, "N16": 0.1, "N59": 0.09, "N26": 0.08}}, {"eV": 3.49, "spin": "down", "filling": 0.0, "share_on_the_near_atoms": 0.73, "largest_shares": {"Si178": 0.51, "N16": 0.08}}, {"eV": 5.05, "spin": "up", "filling": 0.0, "share_on_the_near_atoms": 0.44, "largest_shares": {"Si115": 0.1, "Si103": 0.1, "Si126": 0.07, "Si178": 0.04}}, {"eV": 5.09, "spin": "down", "filling": 0.0, "share_on_the_near_atoms": 0.5, "largest_shares": {"Si103": 0.12, "Si115": 0.12, "Si126": 0.08, "N19": 0.04}}], "included_correction_for_periodic_images_eV": 0.0, "near_atoms_angstrom": {"Si115": [-0.1, -0.81, 1.11], "Si103": [-0.59, -0.58, -1.42], "N26": [0.33, 0.3, 2.36], "N23": [-1.73, -1.09, 1.48], "N21": [1.79, -1.32, -1.24], "N54": [-2.27, -0.02, -1.19], "Si112": [-2.54, 0.09, 0.54], "N16": [-1.86, 1.63, 1.02], "N29": [0.81, -2.25, 1.26], "N36": [0.15, 0.4, -2.7], "Si178": [-0.42, 1.86, 2.06], "Si167": [2.74, 0.04, -0.68], "N28": [2.14, 1.64, -0.98], "Si180": [0.8, 1.85, -2.08], "N15": [-0.34, 2.66, -1.14], "N48": [2.79, 0.0, 1.12], "Si102": [1.91, 1.02, 2.23], "N59": [1.17, 2.46, 1.52], "N19": [-0.57, -2.12, -2.31]}}, "change of HSE06's formation energy in a cell of twice the area, eV": 0.0, "higher_forms_without_the_electronic_search": {"r²SCAN": [{"eV_higher": 0.7, "net_spin_moment_mu_B": 1, "new_bonds_angstrom": {"N21–Si103": 1.81}, "broken_bonds_angstrom": {"N21–Si131": 3.25}}, {"eV_higher": 0.98, "net_spin_moment_mu_B": 1}, {"eV_higher": 1.01, "net_spin_moment_mu_B": 1}, {"eV_higher": 1.21, "net_spin_moment_mu_B": 1, "new_bonds_angstrom": {"Si103–Si115": 2.6}}]}}, {"charge": "−1", "formation_energy_eV": {"HSE06": 5.66, "HISS": 6.61, "r²SCAN": 5.07}, "in_HSE06": {"net_spin_moment_mu_B": 0, "atoms": [{"atom": "Si103", "bonds_angstrom": {"N36": 1.779, "N54": 1.78, "N19": 1.791, "Si115": 2.605}, "bond_angles_degrees": [94.9, 95.7, 108.3, 109.3, 115.3, 132.5], "iao_charge": 1.02, "iao_charge_in_the_clean_stack": 1.48}, {"atom": "Si115", "bonds_angstrom": {"N23": 1.692, "N26": 1.696, "N29": 1.726, "Si103": 2.605}, "bond_angles_degrees": [91.2, 102.9, 103.1, 109.3, 111.2, 135.5], "iao_charge": 1.15, "iao_charge_in_the_clean_stack": 1.49}, {"atom": "Si178", "bonds_angstrom": {"N26": 1.857, "N16": 1.937, "N59": 1.964}, "bond_angles_degrees": [80.7, 99.9, 111.7], "iao_charge": 0.61, "iao_charge_in_the_clean_stack": 1.46}], "distances_across_the_defect_angstrom": {"Si103–Si115": 2.61, "Si115–Si178": 3.02, "Si103–Si178": 4.54}, "new_bonds_angstrom": {"Si103–Si115": 2.61}, "largest_move_of_a_host_atom_angstrom": {"within 5 Å": 1.47, "beyond": 0.22}, "localised_orbitals": [{"eV": 0.64, "spin": "both", "filling": 1.0, "share_on_the_near_atoms": 0.66, "largest_shares": {"N26": 0.18, "N59": 0.16, "Si103": 0.14, "Si115": 0.09}}, {"eV": 1.91, "spin": "both", "filling": 1.0, "share_on_the_near_atoms": 0.74, "largest_shares": {"Si178": 0.51, "N16": 0.09}}], "included_correction_for_periodic_images_eV": 0.11, "near_atoms_angstrom": {"Si115": [-0.11, -0.77, 1.14], "Si103": [-0.59, -0.58, -1.41], "N26": [0.32, 0.31, 2.38], "N23": [-1.74, -1.09, 1.47], "N21": [1.8, -1.32, -1.24], "N54": [-2.28, -0.04, -1.2], "Si112": [-2.55, 0.11, 0.54], "N29": [0.8, -2.23, 1.25], "N16": [-1.89, 1.62, 1.02], "N36": [0.15, 0.4, -2.7], "Si167": [2.74, 0.05, -0.67], "N28": [2.15, 1.64, -0.99], "Si180": [0.8, 1.84, -2.07], "N15": [-0.34, 2.66, -1.14], "N48": [2.79, 0.0, 1.12], "Si102": [1.86, 1.05, 2.21], "Si178": [-0.54, 1.96, 2.36], "N59": [1.17, 2.48, 1.54], "N19": [-0.57, -2.12, -2.31]}}, "change of HSE06's formation energy in a cell of twice the area, eV": 0.0, "higher_forms_without_the_electronic_search": {"r²SCAN": [{"eV_higher": 0.59, "net_spin_moment_mu_B": 0, "new_bonds_angstrom": {"H89–Si115": 1.44}, "broken_bonds_angstrom": {"N88–H89": 2.09}}, {"eV_higher": 0.99, "net_spin_moment_mu_B": 2, "new_bonds_angstrom": {"H89–Si115": 1.44}, "broken_bonds_angstrom": {"N88–H89": 2.13}}, {"eV_higher": 1.51, "net_spin_moment_mu_B": 0, "new_bonds_angstrom": {"Si103–Si115": 2.3}, "broken_bonds_angstrom": {"N26–Si115": 2.79}}]}}, {"charge": "−2", "formation_energy_eV": {"HSE06": 9.88, "HISS": 11.36, "r²SCAN": 8.41}, "in_HSE06": {"net_spin_moment_mu_B": 1, "atoms": [{"atom": "Si103", "bonds_angstrom": {"N36": 1.748, "N54": 1.759, "N19": 1.767}, "bond_angles_degrees": [100.3, 112.3, 112.5], "iao_charge": 1.07, "iao_charge_in_the_clean_stack": 1.48}, {"atom": "Si115", "bonds_angstrom": {"H89": 1.454, "N26": 1.661, "N23": 1.706, "N29": 1.762}, "bond_angles_degrees": [100.6, 101.5, 103.3, 111.8, 118.2, 118.8], "iao_charge": 1.28, "iao_charge_in_the_clean_stack": 1.49}, {"atom": "Si178", "bonds_angstrom": {"N26": 1.855, "N59": 1.928, "N16": 1.943}, "bond_angles_degrees": [81.4, 103.2, 109.4], "iao_charge": 0.62, "iao_charge_in_the_clean_stack": 1.46}, {"atom": "N88", "bonds_angstrom": {"Si188": 1.613, "Si136": 1.616}, "bond_angles_degrees": [122.9], "iao_charge": -1.2, "iao_charge_in_the_clean_stack": -1.04}, {"atom": "H89", "bonds_angstrom": {"Si115": 1.454}, "iao_charge": -0.15, "iao_charge_in_the_clean_stack": 0.33}], "distances_across_the_defect_angstrom": {"Si115–Si178": 3.17, "Si103–Si115": 4.02, "Si103–Si178": 4.75}, "new_bonds_angstrom": {"H89–Si115": 1.45}, "broken_bonds_angstrom": {"N88–H89": 2.16}, "largest_move_of_a_host_atom_angstrom": {"within 5 Å": 1.84, "beyond": 0.79}, "hirshfeld_spins": {"Si103": 0.52, "N21": 0.09}, "hyperfine_couplings_MHz": [{"atom": "Si103", "isotope": "Si-29", "isotropic": -1070.3, "principal_values": [-1194.5, -1010.0, -1006.5]}, {"atom": "N54", "isotope": "N-14", "isotropic": 35.9, "principal_values": [32.5, 33.0, 42.1]}, {"atom": "N21", "isotope": "N-14", "isotropic": 24.1, "principal_values": [19.5, 19.5, 33.2]}, {"atom": "N36", "isotope": "N-14", "isotropic": 16.7, "principal_values": [14.6, 14.7, 20.7]}], "localised_orbitals": [{"eV": 1.96, "spin": "up", "filling": 1.0, "share_on_the_near_atoms": 0.84, "largest_shares": {"Si103": 0.47, "N21": 0.12, "N54": 0.07}}, {"eV": 2.27, "spin": "up", "filling": 1.0, "share_on_the_near_atoms": 0.8, "largest_shares": {"Si178": 0.51, "N16": 0.09}}, {"eV": 2.27, "spin": "down", "filling": 1.0, "share_on_the_near_atoms": 0.8, "largest_shares": {"Si178": 0.51, "N16": 0.09}}, {"eV": 4.69, "spin": "down", "filling": 0.0, "share_on_the_near_atoms": 0.8, "largest_shares": {"Si103": 0.46, "N21": 0.09}}], "included_correction_for_periodic_images_eV": 0.14, "near_atoms_angstrom": {"Si103": [-0.68, -0.55, -1.6], "N21": [1.6, -1.29, -1.12], "N23": [-1.6, -1.13, 1.32], "Si112": [-2.45, 0.09, 0.51], "Si115": [-0.25, -1.14, 2.35], "N54": [-2.32, -0.02, -1.26], "N16": [-1.86, 1.6, 1.02], "Si167": [2.64, 0.05, -0.6], "N26": [0.3, 0.39, 2.67], "N28": [2.08, 1.64, -0.98], "N36": [0.09, 0.43, -2.83], "Si180": [0.75, 1.83, -2.09], "N29": [0.84, -2.3, 1.58], "N15": [-0.39, 2.66, -1.18], "N48": [2.73, 0.01, 1.18], "N59": [1.14, 2.44, 1.57], "Si102": [1.83, 1.04, 2.3], "Si178": [-0.55, 2.01, 2.4], "N19": [-0.64, -2.13, -2.39], "H89": [-0.76, -1.93, 3.46], "N88": [0.6, -2.21, 5.12], "Si136": [2.17, -1.82, 5.16], "Si188": [0.05, -3.68, 5.48]}}, "change of HSE06's formation energy in a cell of twice the area, eV": 0.23, "higher_forms_without_the_electronic_search": {"r²SCAN": [{"eV_higher": 0.56, "net_spin_moment_mu_B": 1, "new_bonds_angstrom": {"H89–Si115": 1.45}, "broken_bonds_angstrom": {"N88–H89": 2.13}}, {"eV_higher": 0.96, "net_spin_moment_mu_B": 1, "new_bonds_angstrom": {"H89–Si115": 1.45}, "broken_bonds_angstrom": {"N88–H89": 2.1}}]}}, {"charge": "−3", "formation_energy_eV": {"HSE06": 13.84, "HISS": 15.99, "r²SCAN": 11.83}, "in_HSE06": {"net_spin_moment_mu_B": 0, "atoms": [{"atom": "Si103", "bonds_angstrom": {"N54": 1.814, "N36": 1.83, "N19": 1.874}, "bond_angles_degrees": [92.0, 106.6, 107.6], "iao_charge": 0.6, "iao_charge_in_the_clean_stack": 1.48}, {"atom": "Si115", "bonds_angstrom": {"H89": 1.461, "N26": 1.662, "N23": 1.693, "N29": 1.759}, "bond_angles_degrees": [98.6, 99.1, 107.9, 112.2, 117.6, 119.0], "iao_charge": 1.28, "iao_charge_in_the_clean_stack": 1.49}, {"atom": "Si178", "bonds_angstrom": {"N26": 1.857, "N16": 1.919, "N59": 1.94}, "bond_angles_degrees": [81.4, 104.4, 110.3], "iao_charge": 0.61, "iao_charge_in_the_clean_stack": 1.46}, {"atom": "N88", "bonds_angstrom": {"Si188": 1.611, "Si136": 1.615}, "bond_angles_degrees": [123.4], "iao_charge": -1.19, "iao_charge_in_the_clean_stack": -1.04}, {"atom": "H89", "bonds_angstrom": {"Si115": 1.461}, "iao_charge": -0.17, "iao_charge_in_the_clean_stack": 0.33}], "distances_across_the_defect_angstrom": {"Si115–Si178": 3.17, "Si103–Si115": 3.8, "Si103–Si178": 4.54}, "new_bonds_angstrom": {"H89–Si115": 1.46}, "broken_bonds_angstrom": {"N88–H89": 2.16}, "largest_move_of_a_host_atom_angstrom": {"within 5 Å": 1.87, "beyond": 0.78}, "localised_orbitals": [{"eV": 2.73, "spin": "both", "filling": 1.0, "share_on_the_near_atoms": 0.73, "largest_shares": {"Si178": 0.5, "N16": 0.09}}, {"eV": 3.22, "spin": "both", "filling": 1.0, "share_on_the_near_atoms": 0.86, "largest_shares": {"Si103": 0.5, "N21": 0.08}}], "included_correction_for_periodic_images_eV": 0.73, "near_atoms_angstrom": {"Si103": [-0.62, -0.46, -1.42], "Si112": [-2.43, 0.1, 0.49], "N23": [-1.69, -1.11, 1.43], "N21": [1.78, -1.34, -1.19], "Si115": [-0.24, -1.14, 2.3], "N54": [-2.36, 0.03, -1.26], "N16": [-1.87, 1.62, 1.04], "N26": [0.31, 0.39, 2.66], "Si167": [2.67, 0.05, -0.63], "Si180": [0.75, 1.8, -2.08], "N29": [0.84, -2.27, 1.5], "N28": [2.11, 1.64, -1.0], "N36": [0.07, 0.44, -2.86], "N15": [-0.38, 2.67, -1.18], "N48": [2.75, 0.0, 1.16], "Si102": [1.83, 1.03, 2.28], "N59": [1.15, 2.43, 1.55], "Si178": [-0.55, 2.01, 2.38], "N19": [-0.61, -2.09, -2.35], "H89": [-0.66, -1.99, 3.42], "N88": [0.58, -2.21, 5.18], "Si136": [2.15, -1.82, 5.17], "Si188": [0.04, -3.69, 5.48]}}, "change of HSE06's formation energy in a cell of twice the area, eV": 0.29, "higher_forms_without_the_electronic_search": {"r²SCAN": [{"eV_higher": 0.7, "net_spin_moment_mu_B": 0, "new_bonds_angstrom": {"H89–Si115": 1.45, "Si98–Si103": 2.18}, "broken_bonds_angstrom": {"N88–H89": 2.21}}, {"eV_higher": 2.11, "net_spin_moment_mu_B": 0, "new_bonds_angstrom": {"H89–Si115": 1.45}, "broken_bonds_angstrom": {"N88–H89": 2.12}}]}}], "to_add_to_HSE06's_formation_energies_eV": {"with N from amorphous Si₃N₄ that is in equilibrium with the element Si": -1.57}, "agreement_of_the_functionals": {"formation_energies_of_one_sign": "5 of 7"}, "run_times": ["r²SCAN relaxation in our DFT code (264 atoms): 46 s on 16 vCPUs (AMD EPYC).", "search of the defect's forms with the learned potential PET-MAD, 2 runs (263 atoms): 364 to 398 s each on 16 vCPUs (Intel Xeon).", "r²SCAN single point with a search for lower states in our DFT code (264 atoms): 84 s on 16 vCPUs (AMD EPYC).", "r²SCAN rough single points on the proposed forms in our DFT code, 5 runs (263 atoms): 26 to 139 s each on 16 vCPUs (AMD EPYC 9755, Intel Xeon 6975P-C, Intel Xeon Platinum 8488C).", "r²SCAN relaxation in our DFT code, 44 runs (263 to 264 atoms): 11 to 30 s each on one H100.", "relaxations with a learned potential, and not DFT, 13 runs (263 atoms): 7 to 19 s each on one shared H100.", "r²SCAN single point with a search for lower states in our DFT code, 7 runs (263 atoms): 10 to 14 s each on one H100.", "HSE06 relaxation in our DFT code, 2 runs (264 to 528 atoms): 16 to 35 s each on one H200.", "HSE06 single point with a search for lower states in our DFT code, 19 runs (263 to 264 atoms): 28 to 82 s each on one H100.", "HSE06 relaxation in our DFT code, 15 runs (263 to 527 atoms): 15 to 80 s each on one H100.", "HISS single point with a search for lower states in our DFT code, 7 runs (263 atoms): 42 to 44 s each on one H100.", "HISS single point with a search for lower states in our DFT code (264 atoms): 40 s on one H200.", "TASK single point with a search for lower states in our DFT code, 7 runs (263 atoms): 11 to 14 s each on one H100.", "TASK single point with a search for lower states in our DFT code (264 atoms): 91 s on 16 vCPUs (AMD EPYC)."]}